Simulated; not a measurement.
{"film": "amorphous Ta₃N₅", "guest": "Ti", "charge": "+1", "method": "Plane-wave PAW DFT in our DFT code, at Γ, in fixed periodic cells with one added atom of the guest. Many starts were proposed by a learned potential, and r²SCAN found every structure here, with a cutoff of 330 eV, coarse grids and a held total spin. Energies are single points at those structures, with a free spin and the program's search for lower electronic states, in r²SCAN, r²SCAN+rVV10 and PBEsol at 570 eV, and in HSE06 and DD-PBE0 at 510 eV. (The cutoffs are smooth, and the program's warnings quote their upper ends, 10% higher.) Another method may prefer another site, spin or path than r²SCAN's. DD-PBE0 is PBE0 with 1/ε∞ of exact exchange, here 0.11. A full shell with a wide gap was tested for a magnetic state only in r²SCAN. There is no spin–orbit coupling, and no thermal or zero-point term. A cell's highest filled and lowest empty Kohn–Sham levels are given where they lie at the guest, shifted for its images, which can put them outside the gap.", "cells": "The film is modelled by 5 periodic cells, with no surface, which were chosen from 8 for a low energy and a wide gap. They were quenched from the melt, with springs to keep hot anions from pairing: 3 by the learned potential NEP89, under 1 GPa, at a median of about 40 K/ps and 2 by the learned potential PET-MAD-S 1.6 at a median of about 300 K/ps. The learned potential PET-MAD-S 1.6 then annealed each briefly and kept whichever of 230 or more local disturbances lowered it, and r²SCAN+rVV10 relaxed it to zero stress. This record uses 2 of them.", "check_against_measurements": "This film and charge haven't been checked. In the method's main check, which it missed, singly charged ions' barriers in SiO₂ and As₂Se₃ were about a quarter too low. Six looser comparisons were from 56% too low to 31% too high, and four disputed or doubtful measurements were missed by factors of 2 to 9.", "known_errors": "Cells' barriers scatter by a median 21% of their mean. A missed chain leaves a barrier too high, and a missed site too low. Searched twice as hard from another seed, 11 barriers under 2.8 eV moved by a mean of 7% (37% at worst). Higher ones are usually too high: 11 moved by a mean of 12% (39% at worst), mostly downwards. The RPA, at r²SCAN's structures, differed from 113 full shells' barriers by a mean of 4%, and VASP's r²SCAN from 14 barriers by 1%. In cells four times as large, 9 barriers at charge +1 moved by a mean of 1.4%, and 3 other saddles weren't found again. Real films have rarer and deeper traps, and other defects, than a few small cells do.", "film_alone": {"atoms_in_a_cell": {"N": 70, "Ta": 42}, "density_g_per_cm3": 10.28, "r²SCAN_permittivity_at_Γ_as_a_median_of_three_cells": {"static": 42.15, "optical": 8.98}, "gap_at_Γ_eV": {"r²SCAN": 1.71, "r²SCAN+rVV10": 1.7, "PBEsol": 1.41, "HSE06": 2.33, "DD-PBE0": 2.14}}, "definitions": "A cell's barrier is the highest top on the lowest chain of hops found that takes the guest from its lowest site to a site at least 10 Å away, and counts from the lowest site. The search, in r²SCAN, pulled the guest from the low sites in many directions, ran elastic bands between some of them, converged the saddles that mattered, and relaxed to both sides of each. The other methods were run only at the first site and r²SCAN's one or two highest tops, so they can miss their own highest. It's that atom's own barrier, with no field and no other defect. The charge is the whole cell's, and the barrier has no correction for its images. The film's strain energy is that of its atoms as they stand, with the guest taken away, over the untouched film. Its lasting change compares the last site with the first, each emptied and relaxed. Two of the film's atoms count as bonded up to 0.33 Å over their covalent radii's sum, unless both are Si, Ge, B or P and they share two or more N, O or C neighbours. A bond is listed as broken or made only if their distance also changes by over 0.5 Å, and a metal's contacts with metals, Si or Ge aren't listed.", "this_charge's_mean_energy_over_the_stablest_at_mid-gap_eV": {"r²SCAN": 1.49, "HSE06": 1.91}, "methods_spread_percent_of_r²SCAN's": 11, "methods_agree_on_the_cells'_order": true, "rates": {"about": "log₁₀ of the rate a second of such a move, from each method's mean barrier, with an assumed prefactor of 10¹³ a second, no field, and the film and the charge unchanged. An error of 0.2 eV is 1.5 powers of ten at 400 °C.", "100 °C": {"r²SCAN": -29.3, "r²SCAN+rVV10": -29.3, "PBEsol": -24.8, "HSE06": -29.5, "DD-PBE0": -27.5, "r²SCAN's_slowest_and_fastest_cells": [-34.5, -23.9]}, "400 °C": {"r²SCAN": -10.4, "r²SCAN+rVV10": -10.4, "PBEsol": -8.0, "HSE06": -10.6, "DD-PBE0": -9.5, "r²SCAN's_slowest_and_fastest_cells": [-13.3, -7.5]}}, "by_cell": {"cell 1": {"search": "13 paths that a learned potential proposed, 214 pulls and 14 bands met 126 sites and 39 converged saddles, in 11,966 force calls, of which the last 4,112 gained little or nothing.", "r²SCAN": {"lowest_site": {"film's_bonds_changed": {"broken": {"Ta–N": 2}, "made": {"Ta–N": 1}}, "neighbours_Å": "N 2.00, N 2.08, N 2.17, N 2.19, N 2.24, N 2.25", "guest's_Bader_charge_e": 1.8, "cell's_moment_μB": 1.0, "guest's_Hirshfeld_moment_μB": 0.35, "film's_strain_energy_eV": 3.01, "atoms_within_3.6_Å_of_the_guest_xyz": "N -1.63 0.02 1.16; N 1.95 0.64 -0.36; N -0.62 -1.12 -1.75; N -1.13 1.53 -1.09; N 0.38 2.05 0.81; N 0.52 -2.12 0.56; Ta 0.71 2.30 -1.29; Ta 1.95 1.21 1.88; Ta -2.31 1.83 0.54; Ta 0.43 -2.75 -1.18; Ta -1.13 -0.10 3.12; N 1.05 1.13 -2.95; Ta 1.57 -2.13 2.25; N 2.86 -0.80 1.88; N 0.10 1.48 3.26"}, "highest_top": {"distance_from_the_lowest_site_Å": 2.9, "film's_bonds_changed_since_then": {"made": {"Ta–N": 1}}, "neighbours_Å": "N 1.97, N 1.98, N 2.07, N 2.26, N 2.49, N 2.65, N 2.75", "guest's_Bader_charge_e": 1.8, "cell's_moment_μB": 1.0, "guest's_Hirshfeld_moment_μB": 0.13, "film's_strain_energy_eV": 3.44, "atoms_within_3.6_Å_of_the_guest_xyz": "N -0.83 -0.78 1.61; N 1.29 0.87 -1.23; N -1.50 1.36 -0.43; N 0.91 -1.96 -0.65; N 2.09 -0.43 1.28; Ta 2.50 -0.62 -0.55; N -1.03 -0.69 -2.34; Ta -0.36 1.29 -2.32; Ta -1.68 1.13 1.78; N 0.15 2.08 1.80; Ta 0.32 -2.51 1.33; Ta -0.16 -2.47 -2.34"}, "hops": [{"top_eV": 1.57, "neighbours_at_the_top_Å": "N 1.87, N 1.91, N 1.95, N 2.08, N 2.69", "next_site_eV": 0.92, "neighbours_there_Å": "N 1.88, N 1.96, N 1.99, N 2.11, N 2.21", "guest_moves_Å": 2.0, "film's_largest_move_Å": 0.6, "lesser_sites_passed": 2}, {"top_eV": 2.73, "neighbours_at_the_top_Å": "N 1.97, N 1.98, N 2.07, N 2.26, N 2.49, N 2.65, N 2.75", "next_site_eV": 1.08, "neighbours_there_Å": "N 2.01, N 2.05, N 2.07, N 2.13, N 2.20, Ta 2.61", "guest_moves_Å": 2.0, "film's_largest_move_Å": 0.9}, {"top_eV": 1.67, "neighbours_at_the_top_Å": "N 2.01, N 2.02, N 2.15, N 2.26, N 2.77", "next_site_eV": 0.23, "neighbours_there_Å": "N 1.96, N 2.01, N 2.05, N 2.21", "guest_moves_Å": 1.6, "film's_largest_move_Å": 0.4}, {"top_eV": 0.47, "neighbours_at_the_top_Å": "N 2.02, N 2.05, N 2.10, N 2.53, N 2.72", "next_site_eV": 0.03, "neighbours_there_Å": "N 2.07, N 2.10, N 2.15, N 2.16, N 2.51", "guest_moves_Å": 1.3, "film's_largest_move_Å": 0.3}, {"top_eV": 1.36, "neighbours_at_the_top_Å": "N 1.96, N 2.15, N 2.19, N 2.24, N 2.61, N 2.71, Ta 2.85, N 2.88", "next_site_eV": 1.01, "neighbours_there_Å": "N 1.94, N 2.05, N 2.13, N 2.23, N 2.37, Ta 2.60", "guest_moves_Å": 3.4, "film's_largest_move_Å": 0.5, "lesser_sites_passed": 3}, {"top_eV": 2.66, "neighbours_at_the_top_Å": "N 1.81, N 1.97, N 2.01, N 2.06", "next_site_eV": 1.68, "neighbours_there_Å": "N 1.97, N 1.99, N 1.99, N 2.09, N 2.29, N 2.55, Ta 2.58, Ta 2.71", "guest_moves_Å": 2.4, "film's_largest_move_Å": 0.4, "lesser_sites_passed": 1}], "film's_bonds_changed_at_the_end": {"broken": {"Ta–N": 3}, "made": {"Ta–N": 3}}, "lasting_change_in_the_film_eV": 0.0}}, "cell 2": {"search": "9 paths that a learned potential proposed, 279 pulls and 24 bands met 185 sites and 44 converged saddles, in 18,604 force calls, of which the last 4,095 gained little or nothing.", "r²SCAN": {"first_site": {"film's_bonds_changed": {"broken": {"Ta–N": 7}, "made": {"Ta–N": 7}}, "neighbours_Å": "N 1.98, N 2.02, N 2.06, N 2.08, N 2.11, N 2.38", "guest's_Bader_charge_e": 2.07, "cell's_moment_μB": 1.0, "guest's_Hirshfeld_moment_μB": 0.05, "film's_strain_energy_eV": 4.9, "atoms_within_3.6_Å_of_the_guest_xyz": "N -1.80 0.59 -0.57; N 1.62 -0.82 -0.89; N 0.18 1.29 1.60; N -0.96 -1.80 -0.38; N 0.59 1.62 -1.22; N 0.50 -1.54 1.75; Ta 1.59 -2.56 0.18; Ta 2.44 0.97 -1.62; Ta 0.68 -0.04 3.10; Ta -1.48 2.09 -1.87; Ta -1.22 -2.83 1.23; Ta 1.92 2.36 1.33; Ta -3.09 -1.28 -0.64"}, "highest_top": {"distance_from_the_lowest_site_Å": 3.6, "film's_bonds_changed_since_then": {"broken": {"Ta–N": 7}, "made": {"Ta–N": 9}}, "neighbours_Å": "N 1.87, N 1.93, N 2.02, N 2.28, N 2.60, N 2.65", "guest's_Bader_charge_e": 1.94, "cell's_moment_μB": 1.0, "guest's_Hirshfeld_moment_μB": 0.08, "film's_strain_energy_eV": 5.15, "atoms_within_3.6_Å_of_the_guest_xyz": "N -0.33 1.30 1.31; N 1.90 0.22 -0.23; N -0.15 -1.46 -1.39; N -1.98 0.80 -0.81; N 0.38 0.99 -2.38; N 1.19 -0.85 2.21; Ta 1.70 -0.81 -2.03; Ta 2.03 0.98 1.71; Ta -2.02 -0.88 -1.84; N -1.36 -1.47 2.24; Ta -2.39 1.82 0.91; Ta -0.60 0.25 3.09; Ta -1.00 2.44 -1.99; N -0.20 -3.42 0.70; N -2.86 -2.03 -0.35; N 2.58 -2.31 -0.91; N 2.42 2.54 0.69"}, "hops": [{"top_eV": 1.63, "neighbours_at_the_top_Å": "N 1.90, N 1.96, N 1.98, N 2.11, N 2.79, Ta 3.04", "next_site_eV": 1.11, "neighbours_there_Å": "N 1.89, N 1.96, N 1.98, N 2.07, N 2.32, N 2.49", "guest_moves_Å": 1.8, "film's_largest_move_Å": 1.2, "lesser_sites_passed": 1}, {"top_eV": 3.52, "neighbours_at_the_top_Å": "N 1.87, N 1.93, N 2.02, N 2.28, N 2.60, N 2.65", "next_site_eV": 1.76, "neighbours_there_Å": "N 1.99, N 2.01, N 2.05, N 2.09, N 2.18, N 2.49", "guest_moves_Å": 3.9, "film's_largest_move_Å": 1.0, "lesser_sites_passed": 4}, {"top_eV": 3.51, "neighbours_at_the_top_Å": "N 2.00, N 2.04, N 2.13, N 2.25, N 2.26, N 2.29, Ta 2.51, N 2.72", "next_site_eV": 1.8, "neighbours_there_Å": "N 1.85, N 1.93, N 2.02, N 2.05, N 2.16", "guest_moves_Å": 2.5, "film's_largest_move_Å": 1.8}, {"top_eV": 2.33, "neighbours_at_the_top_Å": "N 1.79, N 1.87, N 2.09, N 2.52, N 2.61, N 2.73", "next_site_eV": 1.51, "neighbours_there_Å": "N 1.82, N 1.97, N 2.07, N 2.09, N 2.30, N 2.90", "guest_moves_Å": 1.8, "film's_largest_move_Å": 0.5, "lesser_sites_passed": 3}, {"top_eV": 2.91, "neighbours_at_the_top_Å": "N 1.82, N 2.12, N 2.14, N 2.14, N 2.61", "next_site_eV": 1.42, "neighbours_there_Å": "N 1.77, N 2.02, N 2.19, N 2.26, N 2.56", "guest_moves_Å": 2.4, "film's_largest_move_Å": 0.5}, {"top_eV": 2.72, "neighbours_at_the_top_Å": "N 1.91, N 2.03, N 2.19, N 2.50, N 2.50", "next_site_eV": 1.94, "neighbours_there_Å": "N 1.85, N 1.91, N 1.97, N 1.97, N 2.83", "guest_moves_Å": 2.0, "film's_largest_move_Å": 0.4}], "film's_bonds_changed_at_the_end": {"broken": {"Ta–N": 11}, "made": {"Ta–N": 10}}, "lasting_change_in_the_film_eV": 0.29}}}, "doubts": ["Some of these results are doubtful; see the notes after them."], "notes_on_the_results": {"doubts": ["At the highest top in cell 1, in r²SCAN, r²SCAN+rVV10, PBEsol, HSE06 and DD-PBE0, an electron lies in the film, away from the guest.", "At the highest top in cell 1, the program questions the state or energy in HSE06 and DD-PBE0 (gap_may_close).", "At the lowest site in cell 2, in r²SCAN, r²SCAN+rVV10, PBEsol, HSE06 and DD-PBE0, an electron lies in the film, away from the guest.", "At the lowest site in cell 2, the program questions the state or energy in HSE06 and DD-PBE0 (gap_may_close).", "At the highest top in cell 2, in r²SCAN, r²SCAN+rVV10, PBEsol, HSE06 and DD-PBE0, an electron lies in the film, away from the guest.", "At the highest top in cell 2, the program questions the state or energy in HSE06 and DD-PBE0 (gap_may_close)."]}, "run_times": ["further relaxations at one charge, in r²SCAN at the searches' cutoff, in our DFT code, 2 runs (113 atoms): 224 to 232 s each on one H100.", "a stretch of the search for hops, in r²SCAN at the searches' cutoff, in our DFT code, 4 runs (113 atoms): 858 to 2,644 s each on one H100.", "searches for saddles and their ends with a learned potential, and not DFT, 4 runs (113 atoms): 392 to 825 s each on one shared H100.", "saddles from proposed paths, in r²SCAN at the searches' cutoff, in our DFT code, 2 runs (113 atoms): 653 to 737 s each on one H100.", "bands that could complete a lower chain, in r²SCAN at the searches' cutoff, in our DFT code, 2 runs (113 atoms): 61 to 118 s each on one H100.", "single points in r²SCAN, with the search for lower states, in our DFT code, 8 runs (112 to 113 atoms): 232 to 2,231 s each on 8 vCPUs (AMD EPYC 9755).", "single points in r²SCAN, then r²SCAN+rVV10, then PBEsol, with the search for lower states, in our DFT code, 6 runs (113 atoms): 350 to 1,148 s each on 8 vCPUs (AMD EPYC 9755).", "single points in HSE06, then DD-PBE0, with the search for lower states, in our DFT code, 6 runs (113 atoms): 36 to 74 s each on one H100.", "relaxations of the film with the guest taken out, in r²SCAN at the searches' cutoff, in our DFT code, 3 runs (112 atoms): 209 to 501 s each on 4 vCPUs (AMD EPYC, AMD EPYC 9755)."]}